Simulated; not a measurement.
{"material": "amorphous Ge₄₀Sb₁₄Te₄₆", "family": "selector and phase-change alloys", "design": {"base": "Te", "second": "Ge", "second_percent": 40, "third": "Sb", "third_percent": 14, "fourth": null, "fourth_percent": 0}, "nominal_atomic_percent": {"Ge": 40.0, "Sb": 14.0, "Te": 46.0}, "method": "One cell of this glass, which learned potentials quenched from the melt and DFT then relaxed. One cell's values scatter about the glass's. The melts were cooled under a load, which was chosen to bring six trial glasses near their measured densities. So fast a quench leaves more disorder than a real glass has, and the composition may really crystallise or unmix. VASP then calculated the cells in r²SCAN+rVV10 at one k-point, without spin. A cell counts as relaxed if no force is over 0.15 eV/Å. A learned potential proposes how the ions follow a strain or a field, and directions in which it slides are pinned. That can leave one cell's modulus a fifth too high. The moduli are Voigt's averages, an upper bound. Neighbours are counted within 0.4 Å of the sum of their covalent radii but not across four-membered rings, and their means are over the atoms. The mean bond length averages each kind of bond's median. The formation energy is from the elements' crystals and molecules, whose runs had their own cutoff and k-meshes, with no correction. The electrons' responses are plain r²SCAN's. The spectrum is of independent electrons on a finer mesh, with the empty bands raised by HSE06's shift. Tauc's line is fitted where α is 100,000 to 400,000 per cm. The index is at 1550 nm, from that spectrum alone. The index leaves out the defects' absorption, below the Tauc gap or under 0.25 eV in r²SCAN. A nearly gapless cell's index can be a fifth from the others'.", "check_against_measurements": {"summary": "Against measurements on chalcogenide films and glasses, this method's mean error, and its root-mean-square error in a change, were: density 3% low and 4% (32 cases, and 1 with no value); Young's modulus 14% low and 20% (32 cases); index 7% high and 11% (18 cases); dielectric constant κ 4% high and 24% (8 cases, and 2 with no value); Tauc gap 22% low and 29% (27 cases). Over amorphous materials of all sorts, they were 1% high and 2% for 50 bond lengths, and 1% high and 13% for 53 coordination numbers. Between like materials the Tauc gap did no better than predicting no change. There were too few cases to judge dielectric constant κ. No formation energy or thermal conductivity was compared.", "properties": {"density": {"bar": "met", "least_change_taken_as_resolved": "10%"}, "Young's modulus": {"bar": "missed, with an error in a change of 20%, against a bar of 13% and 44% for predicting no change", "least_change_taken_as_resolved": "22%"}, "refractive index": {"bar": "missed, with an error in a change of 11%, against a bar of 3.5% and 22% for predicting no change", "least_change_taken_as_resolved": "13%"}, "mean bond length": {"bar": "missed, with an error in a change of 2.7% among films, against a bar of 2% and 22% for predicting no change", "least_change_taken_as_resolved": "4%"}, "mean coordination number": {"bar": "missed, with an error in a change of 13% (15% among films), against a bar of 10% and 69% for predicting no change", "least_change_taken_as_resolved": "17%"}}, "failed": {"Tauc gap, between like materials": "an error in a change of 29%, against a bar of 9% and 24% for predicting no change"}}, "atoms_in_the_cell": {"Ge": 40, "Sb": 14, "Te": 46}, "density_g_per_cm3": 5.645, "youngs_modulus_gpa": 28.91, "mean_coordination": 3.0, "mean_bond_length_angstrom": 2.762, "formation_energy_ev_per_atom": 0.07, "refractive_index": 5.086, "tauc_gap_ev": 0.431, "bulk_modulus_gpa": 22.373, "shear_modulus_gpa": 11.252, "hse06_gap_between_levels_at_gamma_ev": 0.511, "failures": ["It gave no response to a field. Its gap in r²SCAN is under 0.25 eV, which is too narrow for a finite field."], "structure_from_the_learned_potential": {"cubic_cell_side_angstrom": 14.456, "positions_angstrom": {"Ge": [[9.475, 0.926, 14.065], [12.864, 0.727, 0.912], [2.206, 10.929, 0.102], [2.403, 7.42, 12.402], [8.037, 2.786, 10.727], [13.816, 4.582, 12.556], [5.682, 11.417, 6.968], [6.37, 13.36, 10.604], [2.249, 0.128, 1.23], [14.165, 8.484, 1.757], [8.475, 10.69, 3.741], [13.543, 8.175, 7.59], [1.475, 4.808, 3.643], [11.856, 1.157, 6.91], [12.178, 2.843, 11.58], [13.574, 11.887, 13.382], [1.796, 5.379, 6.983], [12.423, 4.496, 8.42], [3.236, 5.952, 8.954], [6.126, 1.346, 9.847], [10.403, 13.816, 12.162], [5.732, 0.141, 1.122], [6.098, 5.891, 13.482], [4.358, 3.733, 14.002], [11.343, 3.91, 4.254], [3.714, 0.727, 7.039], [5.017, 1.338, 3.205], [2.364, 13.878, 10.372], [3.944, 7.362, 1.903], [10.809, 7.873, 5.217], [10.157, 0.571, 3.616], [12.237, 10.259, 2.063], [11.648, 11.723, 6.331], [1.056, 9.593, 8.031], [13.88, 5.843, 7.019], [6.364, 2.409, 5.02], [8.652, 10.342, 10.628], [13.956, 13.388, 9.586], [4.124, 11.923, 3.762], [7.698, 6.769, 11.667]], "Sb": [[8.659, 5.254, 9.66], [3.448, 12.565, 7.843], [4.978, 1.186, 13.15], [10.242, 5.191, 13.725], [1.625, 3.508, 13.723], [11.251, 8.368, 8.941], [4.966, 8.901, 6.36], [7.349, 7.564, 7.38], [5.184, 4.833, 5.155], [7.969, 8.623, 0.867], [11.387, 5.891, 10.467], [7.678, 6.348, 4.702], [1.577, 11.351, 6.032], [12.282, 10.116, 11.008]], "Te": [[0.32, 6.406, 10.892], [2.44, 7.057, 5.078], [8.258, 13.927, 1.46], [6.621, 12.582, 4.767], [4.205, 12.265, 11.503], [11.349, 12.163, 3.659], [9.673, 8.098, 12.853], [5.165, 8.351, 14.103], [1.977, 3.109, 5.769], [6.45, 8.767, 10.581], [9.773, 14.085, 6.169], [12.742, 1.613, 4.349], [8.54, 2.865, 3.746], [0.4, 12.618, 1.342], [11.153, 11.473, 14.417], [5.599, 5.125, 8.014], [13.794, 2.542, 9.457], [7.907, 12.297, 12.468], [13.382, 5.733, 4.47], [4.825, 12.154, 1.176], [14.134, 13.352, 6.853], [11.296, 12.306, 9.575], [13.114, 9.384, 5.333], [7.626, 12.066, 8.631], [6.369, 8.662, 3.62], [10.914, 2.682, 0.942], [10.475, 3.64, 6.879], [6.474, 0.829, 7.182], [9.774, 0.978, 10.045], [12.816, 5.889, 0.221], [3.526, 1.817, 9.688], [2.978, 14.425, 4.127], [7.714, 2.776, 13.34], [10.573, 8.202, 2.517], [0.024, 9.32, 13.671], [3.364, 8.653, 8.994], [9.189, 9.886, 6.216], [0.525, 2.333, 1.62], [2.08, 0.615, 12.906], [0.531, 10.875, 10.272], [3.963, 5.273, 11.475], [13.138, 0.586, 12.673], [7.97, 5.804, 1.153], [4.31, 3.684, 2.275], [1.817, 6.285, 0.399], [2.301, 9.517, 2.441]]}}, "structure_relaxed_by_dft": {"cubic_cell_side_angstrom": 14.554, "positions_angstrom": {"Ge": [[9.535, 0.916, 14.135], [12.977, 0.754, 0.854], [2.159, 11.018, 0.103], [2.351, 7.486, 12.475], [8.036, 2.878, 10.866], [13.817, 4.579, 12.712], [5.76, 11.54, 6.867], [6.367, 13.441, 10.53], [2.213, 0.172, 1.33], [14.266, 8.534, 1.765], [8.662, 10.749, 3.72], [13.645, 8.259, 7.686], [1.405, 4.823, 3.817], [11.948, 1.166, 6.94], [12.169, 2.844, 11.638], [13.67, 12.045, 13.528], [1.78, 5.37, 7.159], [12.462, 4.517, 8.519], [3.399, 5.976, 9.005], [6.125, 1.401, 9.97], [10.452, 13.98, 12.172], [5.777, 0.11, 1.079], [6.328, 5.728, 13.693], [4.386, 3.703, 14.03], [11.386, 3.9, 4.338], [3.757, 0.732, 7.15], [5.005, 1.321, 3.188], [2.337, 13.979, 10.459], [3.967, 7.347, 1.992], [10.943, 7.931, 5.261], [10.292, 0.565, 3.574], [12.362, 10.397, 2.08], [11.792, 11.809, 6.396], [1.116, 9.654, 8.079], [13.948, 5.899, 7.146], [6.37, 2.46, 5.036], [8.678, 10.473, 10.564], [14.085, 13.451, 9.637], [4.227, 11.965, 3.73], [7.726, 6.903, 11.832]], "Sb": [[8.634, 5.355, 9.817], [3.554, 12.59, 7.91], [5.019, 1.161, 13.215], [10.335, 5.209, 13.861], [1.614, 3.547, 13.804], [11.288, 8.398, 8.963], [5.031, 8.999, 6.335], [7.41, 7.671, 7.365], [5.18, 4.919, 5.141], [8.027, 8.658, 0.846], [11.38, 5.951, 10.557], [7.704, 6.405, 4.714], [1.68, 11.438, 6.075], [12.322, 10.164, 11.038]], "Te": [[0.206, 6.463, 11.088], [2.424, 7.021, 5.232], [8.292, 13.939, 1.366], [6.752, 12.701, 4.678], [4.22, 12.339, 11.509], [11.42, 12.27, 3.709], [9.83, 8.137, 12.994], [5.259, 8.197, 14.264], [1.957, 3.112, 5.913], [6.458, 8.971, 10.795], [9.852, 14.257, 6.173], [12.862, 1.629, 4.383], [8.596, 2.859, 3.823], [0.387, 12.699, 1.44], [11.232, 11.645, 14.548], [5.72, 5.117, 7.96], [13.874, 2.602, 9.575], [7.975, 12.458, 12.39], [13.441, 5.766, 4.581], [4.763, 12.248, 1.092], [14.3, 13.381, 6.861], [11.449, 12.385, 9.592], [13.226, 9.46, 5.4], [7.709, 12.198, 8.557], [6.443, 8.738, 3.555], [11.0, 2.647, 0.96], [10.529, 3.598, 6.974], [6.514, 0.889, 7.258], [9.747, 1.051, 10.103], [12.862, 5.939, 0.337], [3.532, 1.848, 9.683], [2.923, 14.43, 4.076], [7.78, 2.81, 13.5], [10.661, 8.355, 2.586], [14.476, 9.414, 13.795], [3.467, 8.69, 8.962], [9.243, 9.906, 6.261], [0.479, 2.402, 1.624], [2.141, 0.502, 12.991], [0.543, 10.938, 10.354], [3.915, 5.292, 11.522], [13.26, 0.601, 12.704], [8.23, 5.828, 1.286], [4.218, 3.636, 2.179], [1.827, 6.29, 0.348], [2.332, 9.566, 2.435]]}}, "run_times": ["melt and quench on a learned NEP in LAMMPS, and an anneal on PET-MAD-S 1.6, 6 runs (100 atoms): 1,228 to 1,309 s each on 4 vCPUs (AMD EPYC).", "r²SCAN+rVV10 relaxation in VASP, 6 runs (100 atoms): 443 to 1,121 s each on 16 vCPUs (AMD EPYC, Intel Xeon).", "r²SCAN response to a field in VASP, with no result, 2 runs: 130 to 3,822 s each on 16 vCPUs (AMD EPYC, Intel Xeon).", "r²SCAN+rVV10 elastic constants in VASP, 6 runs (100 atoms): 676 to 1,178 s each on 16 vCPUs (AMD EPYC, Intel Xeon).", "HSE06 levels in VASP, 4 runs (100 atoms): 164 to 248 s each on 16 vCPUs (AMD EPYC, Intel Xeon).", "r²SCAN optical spectrum in VASP, 4 runs (100 atoms): 377 to 651 s each on 16 vCPUs (AMD EPYC, Intel Xeon).", "r²SCAN response to a field in VASP, 2 runs (100 atoms): 3,692 to 4,133 s each on 16 vCPUs (AMD EPYC).", "r²SCAN+rVV10 force constants in VASP, 2 runs (100 atoms): 469 to 516 s each on 16 vCPUs (Intel Xeon)."]}